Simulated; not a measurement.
{"formula": "Rb2Au2Sn", "space_group": "C2/c", "property": "Mössbauer parameters", "of": {"nucleus": "119Sn"}, "method": {"name": "r²SCAN", "program": "our DFT code", "known_error": "In our tests its isomer shifts missed 27 measured ones by 0.12 mm/s on average, and its splittings were typically a quarter off, and too large for tin(II)."}, "notes": ["The parameters are for atoms at rest. Velocities are for the γ ray of 23.87 keV. The splitting has the sign of eQVzz, for the excited level's tabulated quadrupole moment Q of −132 mb (Stone, IAEA, INDC(NDS)-0833, 2021).", "The isomer shift is against CaSnO₃ or SnO₂, from the density at the nucleus by a straight line that is fitted to the measured shifts of 27 sites. How well it ranks similar crystals hasn't been tested.", "Spin–orbit coupling is left out, which can move the gradients at and beside Au and Sn. In our tests it moved some heavy elements' by next to nothing, and Bi's in Bi₂Se₃ by over half."], "caution": "The crystal's structure or ground state is in some doubt; see the notes after the results.", "values": {"sites": {"Sn": {"isomer_shift_mm_per_s": 2.24, "quadrupole_splitting_mm_per_s": -1.06, "Vzz_1e21_V_per_m2": 12.6, "asymmetry": 0.32, "Vzz_axis": "at 40° to its shortest bond (to Au)"}}}, "structure": {"cell": {"a": 11.243, "b": 7.143, "c": 8.069, "beta": 99.99}, "sites": [["Rb", "8f", 0.1442, 0.1229, 0.126], ["Au", "8f", 0.1391, 0.3514, 0.4993], ["Sn", "4e", 0, 0.5745, 0.25]], "relaxed_in": "r²SCAN", "starting_structure": "a calculated one from the Alexandria database"}, "ground_state": {"method": "r²SCAN", "program": "our DFT code", "energy_above_hull_meV_per_atom": 76, "magnetic_order": "none"}, "repeats": [{"of": "a Mössbauer calculation", "report": ["Mössbauer parameters of ¹¹⁹Sn, by VASP in r²SCAN, for the crystal at rest and without moments. Every atom is held where it was in our DFT code's calculation of the quadrupole splitting.", "Sn: quadrupole splitting −1.06 mm/s, from Vzz = +12.5 along c and η = 0.34.", "Vzz is in 10²¹ V/m², and the splitting is for Q = −132 mb.", "Spin–orbit coupling is left out, which can move the gradients at and beside Au and Sn.", "By ABINIT in r²SCAN, with every atom held where it was in our DFT code's calculation, the isomer shift of ¹¹⁹Sn is +2.24 mm/s at Sn. ABINIT freezes the core electrons, so it has a straight-line calibration of its own, which misses 27 measured sites by 0.12 mm/s on average.", "ABINIT's shift is for our DFT code's structure, and comes from a line of its own, fitted to nearly the same measured crystals. The number of sites follows from the structure, which the repeat holds, so it isn't checked."]}], "notes_on_the_results": {"notes": ["By Löwdin's projections, Sn's valence shell holds 1.75 s and 3.13 p electrons, of which the p orbital along the axis of Vzz holds 0.86 electrons, and the two across it 1.13 each on average. These counts move charge from anions to cations, so they compare only between sites with like neighbours, and to about 0.03 electron. In our tests such counts followed large changes of a gradient, but not always those of about 10%. In a few test crystals an s electron was worth about +3.6 mm/s of shift, and a p electron −0.4.", "The remaining notes are on the crystal's structure and ground state.", "The crystal lies 76 meV per atom above another structure of this formula, one from our own calculations in space group Cc."]}, "run_times": {"this_property": ["Our DFT code, r²SCAN single point with electric field gradients, 2 runs (10 atoms): 29 s (594 k-points) and 52 s (1,296 k-points) on 16 vCPUs (Intel Xeon).", "Our DFT code, r²SCAN single point (10 atoms, 288 k-points): 27 s on 16 vCPUs (Intel Xeon).", "Together these used 29 vCPU-minutes."]}}